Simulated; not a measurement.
{"formula": "Cu2AlF6", "space_group": "Pnnm", "property": "relaxed structure and formation energy", "method": {"name": "r²SCAN", "program": "dft", "known_error": "On oxides and halides in our tests, it missed measured formation enthalpies by 0.07 eV per atom and volumes by 1% on average. Its competing phases and elements may have used one too. Put on one zero, their energies agreed within 0.13 meV per atom in nine of ten, but about one magnetic run in fifty ended in another state."}, "notes": ["The hull is built from a list of measured and predicted phases of these elements, in the same method. Most of those were relaxed by a learned potential and then loosely by DFT, which in a few left the potential's cell as it was.", "In our tests the cohesive energies of 22 transition metals missed by 0.4 eV per atom on average, and a compound carries its elements' errors in proportion.", "A label such as F1 counts that element's sites, in the structure's order.", "The formation energy is relative to fcc Cu, fcc Al and F₂ molecules.", "Our list of phases has no other structure of this formula, so none was compared.", "r²SCAN can choose the wrong magnetic order, or give one to a crystal that really has none."], "caution": "Some of these results are doubtful; see the notes after them.", "values": {"formation_energy_eV_per_atom": -2.547, "energy_above_hull_meV_per_atom": 90, "cohesive_energy_eV_per_atom": 4.4, "band_gap_eV": 0.1, "gap_is_direct": false, "least_direct_gap_eV": 0.11, "density_g_per_cm3": 4.05, "volume_Å3_per_atom": 12.2, "magnetic_order": "ferromagnetic", "kind_of_order_is_decided_in_this_method": true, "net_moment_μB_per_formula_unit": 1.0, "dimensions_of_bonding": 3, "is_polar": false, "nearest_neighbours_Å": {"Al–F": 1.8, "Cu–F": 1.98}, "neighbours": {"Cu": "6 F (2 at 1.98, 2 at 2.10 and 2 at 2.33 Å) [CuF₆ octahedron, uneven bonds, angles 69 to 98°]", "Al": "6 F (4 at 1.80 and 2 at 1.83 Å) [AlF₆ octahedron]", "F1": "1 Al at 1.83 Å and 2 Cu at 2.10 Å", "F2": "1 Al at 1.80 Å and 2 Cu at 1.98 and 2.33 Å"}, "shortest_distances_of_other_pairs_Å": {"Cu–Al": 3.13, "Cu–Cu": 3.26}, "lowest_mixture_of_other_formulas": [{"formula": "CuF2", "space_group": "P2_1/c", "share_of_atoms": 0.5, "formation_energy_eV_per_atom": -1.833, "structure_is_from": "the Materials Project"}, {"formula": "AlF3", "space_group": "R-3c", "share_of_atoms": 0.444, "formation_energy_eV_per_atom": -3.87, "structure_is_from": "the Materials Project"}, {"formula": "Cu", "share_of_atoms": 0.056}], "energy_above_that_mixture_meV_per_atom": 90}, "structure": {"cell": {"a": 4.883, "b": 5.352, "c": 8.405}, "sites": [["Cu", "4e", 0, 0, 0.194], ["Al", "2c", 0, 0.5, 0], ["F", "4g", 0.1679, 0.1941, 0], ["F", "8h", 0.2244, 0.6215, 0.152]], "relaxed_in": "r²SCAN", "before_relaxation": {"source": "a calculated one from the Alexandria database", "space_group": "Pnnm", "cell": {"a": 4.979, "b": 5.457, "c": 8.447}, "sites": [["Cu", "4e", 0, 0, 0.1946], ["Al", "2c", 0, 0.5, 0], ["F", "4g", 0.1673, 0.1971, 0], ["F", "8h", 0.2227, 0.6213, 0.1529]]}}, "notes_on_the_results": {"notes": ["DFT reaches this structure both by itself and after a learned potential has taken the relaxation's first steps. No distortion of lower symmetry was looked for, except any that an order of spins or orbitals brings, so the crystal may be unstable against one.", "Through its 6 F, Cu shares edges with 1 Cu and 2 Al, and corners with 4 Cu (Cu–F–Cu 120°) and 2 Al. Through its 6 F, Al shares edges with 4 Cu, and corners with 4 Cu.", "The band gap is indirect, from the zone-boundary point k = (0, 0.5, 0.5) to the zone-boundary point k = (0.5, 0.5, 0.5). Both edges of the gap belong to the minority spin. The least direct gap within one spin lies at the zone-boundary point k = (0, 0.5, 0.5). Here k is in the reciprocal axes of the conventional cell.", "Without a U, the gap in r²SCAN of a compound with moments on an open d shell can be several times too narrow."]}, "run_times": {"relaxation_and_ground_state": ["The learned potential PET-MAD, first guess at the structure, which DFT may not use (18 atoms): 12 s on 4 vCPUs (AMD EPYC).", "r²SCAN single point, 9 runs (18 atoms): from 13 s (90 k-points, light settings) to 32 s (90 k-points, spin-polarised, light settings) on 4 vCPUs (AMD EPYC), summing to 3.2 min.", "r²SCAN single point, 17 runs (spin-polarised): from 8 s (18 atoms, 90 k-points, light settings) to 32 s (36 atoms, 96 k-points) on 16 vCPUs (AMD EPYC), summing to 4.5 min.", "r²SCAN relaxation, 2 runs (18 atoms, spin-polarised): 17 s (72 k-points, 5 steps) and 46 s (192 k-points, 13 steps) on 16 vCPUs (AMD EPYC).", "r²SCAN single point with band energies, 3 runs (18 atoms, 192 k-points, spin-polarised): from 18 s (bands at 10 k-points) to 24 s (bands at 123 k-points) on 16 vCPUs (AMD EPYC), summing to 63 s.", "Together these used 2.0 vCPU-hours."]}}